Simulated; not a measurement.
{"formula": "BaMgAgBi2", "space_group": "I-4m2", "property": "Bader charges", "method": {"name": "r²SCAN+rVV10, with Bader's analysis of the density", "program": "our DFT code", "known_error": "In our tests on over 100 crystals, our DFT code's and VASP's mean charges of an element differed by 0.01 e in the median, and by about 0.3 e at most, in perchlorates, where our DFT code's match a calculation with all the electrons."}, "notes": ["A Bader charge is not an oxidation state: in a salt it's usually smaller, and in an alloy it also counts how the atoms share the space.", "Our own script averages the atoms' charges, and gives any maximum of the density on a bond between two like atoms of a non-metal or metalloid to those atoms.", "Electrons between the atoms, as in an electride, count as an atom's unless the density has a maximum there.", "The values leave out spin–orbit coupling."], "values": {"mean_charges_e": {"Ba": 1.3, "Mg": 1.52, "Ag": -0.39, "Bi": -1.22}, "mean_basin_volumes_Å3": {"Ba": 29.9, "Mg": 7.9, "Ag": 26.8, "Bi": 43.2}}, "structure": {"cell": {"a": 4.656, "c": 13.933}, "sites": [["Ba", "2a", 0, 0, 0], ["Mg", "2c", 0, 0.5, 0.25], ["Ag", "2d", 0, 0.5, 0.75], ["Bi", "4e", 0, 0, 0.3778]], "relaxed_in": "r²SCAN+rVV10", "starting_structure": "a calculated one from the Alexandria database"}, "ground_state": {"method": "r²SCAN+rVV10", "program": "our DFT code", "energy_above_hull_meV_per_atom": 84, "magnetic_order": "none"}, "notes_on_the_results": {"notes": ["The remaining notes are on the crystal's structure and ground state.", "Spin–orbit coupling takes the ground state's density of states at the Fermi level from 0.39 to 0.31 per eV per atom."]}, "run_times": {"this_property": ["Our DFT code, r²SCAN+rVV10 single point with Bader charges (5 atoms, 576 k-points): 18 s on 4 vCPUs (AMD EPYC)."]}}